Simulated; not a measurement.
{"material": "amorphous Zr₅₉Hf₂₃La₁₂Ti₆ oxide", "family": "amorphous high-κ oxides", "design": {"base": "Zr", "second": "La", "second_percent": 12, "third": "Hf", "third_percent": 23, "fourth": "Ti", "fourth_percent": 6, "nitrogen": 0}, "nominal_atomic_percent": {"Hf": 7.82, "La": 4.08, "O": 65.99, "Ti": 2.04, "Zr": 20.07}, "method": "One cell of this glass, which learned potentials quenched from the melt and DFT then relaxed. One cell's values scatter about the glass's. Springs kept the hot anions from pairing. So fast a quench leaves more disorder than a real glass has, and the composition may really crystallise or unmix. VASP then calculated the cells in r²SCAN+rVV10 at one k-point, without spin. A cell counts as relaxed if no force is over 0.15 eV/Å. A learned potential proposes how the ions follow a strain or a field, and directions in which it slides are pinned. That can leave one cell's modulus a fifth too high. The moduli are Voigt's averages, an upper bound. Neighbours are counted within 1.32 times the cation's usual distance to its three nearest anions, and their means are over the cations. The mean bond length averages each kind of bond's median. The formation energy is from the elements' crystals and molecules, whose runs had their own cutoff and k-meshes, with no correction. The electrons' responses are plain r²SCAN's. The spectrum is of independent electrons on a finer mesh, with the empty bands raised by HSE06's shift. Tauc's line is fitted where α is 30,000 to 200,000 per cm, and no gap is given where it ends well below the cells' lowest transitions. The index is at 633 nm, from ε∞ in a finite field, with that spectrum's dispersion.", "check_against_measurements": {"summary": "Against measurements on dense films and bulk glasses of oxides and oxynitrides, this method's mean error, and its root-mean-square error in a change, were: density 1% low and 5% (45 cases); Young's modulus 18% low and 21% (29 cases); index 1% high and 3% (34 cases); dielectric constant κ 3% low and 37% (76 cases); Tauc gap 13% low and 23% (31 cases, and 1 with no value). Over amorphous materials of all sorts, they were 1% high and 2% for 50 bond lengths, and 1% high and 13% for 53 coordination numbers. No formation energy or thermal conductivity was compared.", "properties": {"density": {"bar": "met", "least_change_taken_as_resolved": "12%"}, "Young's modulus": {"bar": "missed, with an error in a change of 21% (23% among films), against a bar of 11% and 64% for predicting no change", "least_change_taken_as_resolved": "26%"}, "refractive index": {"bar": "missed, with an error in a change of 4.1% among films, against a bar of 3.5% and 19% for predicting no change", "least_change_taken_as_resolved": "7%"}, "dielectric constant κ": {"bar": "missed, with an error in a change of 37% (45% among films), against a bar of 15% and 90% for predicting no change", "least_change_taken_as_resolved": "57%"}, "Tauc gap": {"bar": "missed, with an error in a change of 23%, against a bar of 9% and 39% for predicting no change", "least_change_taken_as_resolved": "26%"}, "mean bond length": {"bar": "missed, with an error in a change of 2.7% among films, against a bar of 2% and 22% for predicting no change", "least_change_taken_as_resolved": "4%"}, "mean coordination number": {"bar": "missed, with an error in a change of 13% (15% among films), against a bar of 10% and 69% for predicting no change", "least_change_taken_as_resolved": "17%"}}}, "known_limit": "In the comparison with measurements, five of nine films with much La or Zr had a calculated κ of 1.6 to 1.8 times the measured one, though two of LaLuO₃ had a third too little. So a rise in κ that comes from adding either may not be real.", "atoms_in_the_cell": {"Hf": 7, "La": 4, "O": 64, "Ti": 2, "Zr": 20}, "density_g_per_cm3": 6.7, "youngs_modulus_gpa": 140.457, "mean_coordination": 7.0, "mean_bond_length_angstrom": 2.203, "formation_energy_ev_per_atom": -3.695, "bulk_modulus_gpa": 136.3, "shear_modulus_gpa": 52.873, "failures": [], "structure_from_the_learned_potential": {"cubic_cell_side_angstrom": 10.578, "positions_angstrom": {"Hf": [[2.366, 4.592, 9.506], [4.914, 5.787, 7.604], [5.208, 2.423, 7.901], [0.683, 5.86, 3.621], [6.582, 9.768, 5.201], [7.649, 4.617, 8.651], [7.774, 6.111, 5.413]], "La": [[4.363, 6.981, 3.79], [2.795, 3.918, 5.534], [0.976, 0.615, 7.617], [7.824, 4.357, 2.222]], "O": [[3.641, 4.085, 7.963], [9.115, 6.491, 8.785], [6.815, 0.214, 9.399], [3.471, 6.207, 10.086], [6.742, 8.057, 9.429], [10.12, 10.459, 1.327], [6.908, 9.34, 7.24], [1.546, 2.376, 9.3], [8.177, 9.27, 3.689], [5.002, 4.242, 4.201], [10.532, 10.448, 3.757], [5.644, 8.128, 1.905], [2.625, 5.338, 3.275], [4.291, 7.725, 7.939], [7.499, 6.297, 0.838], [4.936, 2.567, 9.872], [8.438, 2.053, 1.131], [1.6, 6.535, 8.293], [7.686, 6.374, 3.425], [3.813, 6.16, 5.982], [1.765, 1.239, 5.485], [6.598, 1.399, 6.649], [10.09, 5.424, 2.016], [8.67, 10.25, 5.86], [4.663, 0.845, 1.022], [9.115, 9.379, 8.546], [7.724, 3.976, 4.745], [9.595, 1.875, 6.826], [2.173, 9.195, 8.26], [4.421, 8.732, 10.341], [5.926, 3.017, 1.877], [2.978, 8.76, 4.95], [4.997, 10.031, 3.676], [8.984, 8.216, 0.768], [0.791, 7.68, 0.388], [3.033, 3.567, 0.547], [3.104, 2.426, 3.428], [2.405, 10.569, 2.952], [7.221, 2.645, 8.823], [6.348, 7.783, 5.005], [4.326, 2.087, 5.923], [0.647, 9.158, 6.225], [0.15, 7.87, 3.472], [0.799, 2.289, 1.459], [3.944, 0.729, 8.572], [5.989, 4.065, 6.894], [4.747, 10.016, 6.346], [4.997, 5.632, 1.802], [6.85, 6.431, 7.279], [2.334, 10.177, 0.333], [2.828, 8.126, 2.017], [8.713, 4.279, 10.35], [0.486, 4.724, 10.066], [8.763, 4.678, 6.983], [9.741, 5.476, 4.932], [6.985, 1.141, 4.052], [0.712, 4.102, 6.885], [7.333, 10.329, 1.382], [5.89, 5.295, 9.406], [9.552, 2.25, 3.716], [9.626, 1.123, 9.375], [0.839, 3.702, 4.259], [9.032, 7.52, 6.236], [1.295, 6.521, 5.611]], "Ti": [[7.957, 7.945, 8.092], [9.896, 9.107, 5.077]], "Zr": [[5.454, 6.77, 0.206], [5.191, 9.529, 8.4], [8.169, 0.711, 7.701], [10.552, 5.928, 7.084], [1.0, 9.203, 2.162], [4.064, 3.892, 2.306], [6.128, 2.758, 4.987], [8.649, 0.63, 2.897], [8.759, 10.054, 10.498], [3.119, 1.491, 10.36], [2.483, 7.876, 6.624], [2.446, 8.078, 9.899], [6.45, 1.701, 0.366], [4.143, 9.657, 1.779], [1.116, 1.772, 3.384], [3.491, 0.212, 4.896], [10.244, 2.755, 10.509], [9.717, 3.387, 5.483], [7.593, 7.98, 2.232], [9.745, 6.305, 0.216]]}}, "structure_relaxed_by_dft": {"cubic_cell_side_angstrom": 10.558, "positions_angstrom": {"Hf": [[2.339, 4.583, 9.462], [4.898, 5.777, 7.611], [5.191, 2.414, 7.888], [0.683, 5.838, 3.613], [6.568, 9.758, 5.198], [7.632, 4.605, 8.624], [7.753, 6.085, 5.41]], "La": [[4.39, 6.951, 3.78], [2.8, 3.923, 5.526], [0.992, 0.61, 7.617], [7.775, 4.358, 2.21]], "O": [[3.646, 4.064, 7.941], [9.103, 6.481, 8.765], [6.773, 0.216, 9.378], [3.489, 6.184, 10.031], [6.752, 8.045, 9.426], [10.088, 10.457, 1.319], [6.892, 9.321, 7.23], [1.535, 2.391, 9.271], [8.16, 9.255, 3.692], [5.003, 4.275, 4.197], [10.519, 10.419, 3.746], [5.64, 8.112, 1.899], [2.632, 5.323, 3.245], [4.293, 7.716, 7.926], [7.511, 6.308, 0.83], [4.915, 2.561, 9.86], [8.417, 2.048, 1.13], [1.611, 6.506, 8.28], [7.62, 6.358, 3.427], [3.81, 6.143, 5.979], [1.756, 1.238, 5.476], [6.582, 1.39, 6.622], [10.054, 5.407, 2.025], [8.654, 10.228, 5.848], [4.623, 0.854, 1.044], [9.103, 9.364, 8.526], [7.723, 3.96, 4.737], [9.58, 1.871, 6.808], [2.183, 9.174, 8.235], [4.415, 8.722, 10.323], [5.9, 2.991, 1.903], [2.99, 8.738, 4.931], [5.005, 10.006, 3.676], [8.993, 8.218, 0.784], [0.791, 7.652, 0.385], [3.024, 3.584, 0.533], [3.122, 2.409, 3.426], [2.401, 10.543, 2.946], [7.198, 2.637, 8.8], [6.335, 7.771, 5.03], [4.315, 2.092, 5.905], [0.654, 9.131, 6.202], [0.13, 7.849, 3.463], [0.854, 2.264, 1.436], [3.905, 0.737, 8.569], [5.988, 4.062, 6.886], [4.727, 10.018, 6.347], [5.022, 5.605, 1.781], [6.839, 6.407, 7.281], [2.308, 10.143, 0.335], [2.821, 8.097, 2.01], [8.68, 4.27, 10.333], [0.477, 4.711, 10.064], [8.756, 4.67, 6.963], [9.718, 5.468, 4.916], [6.976, 1.147, 4.041], [0.723, 4.098, 6.878], [7.297, 10.306, 1.383], [5.895, 5.282, 9.397], [9.552, 2.241, 3.704], [9.604, 1.122, 9.357], [0.843, 3.712, 4.231], [9.012, 7.498, 6.228], [1.301, 6.497, 5.586]], "Ti": [[7.94, 7.934, 8.067], [9.882, 9.081, 5.055]], "Zr": [[5.45, 6.765, 0.198], [5.163, 9.535, 8.393], [8.153, 0.716, 7.682], [10.525, 5.925, 7.065], [0.985, 9.184, 2.137], [4.032, 3.894, 2.301], [6.112, 2.763, 4.972], [8.633, 0.629, 2.896], [8.722, 10.032, 10.473], [3.085, 1.498, 10.366], [2.495, 7.849, 6.598], [2.441, 8.053, 9.876], [6.417, 1.693, 0.386], [4.136, 9.629, 1.78], [1.12, 1.765, 3.376], [3.489, 0.221, 4.877], [10.217, 2.743, 10.501], [9.709, 3.38, 5.471], [7.589, 7.968, 2.234], [9.715, 6.288, 0.219]]}}, "run_times": ["melt and quench on the learned potential PET-MAD-S 1.6 (with VASP's single points, to correct its pressure), 6 runs (97 to 100 atoms): 7,503 to 8,374 s each on 4 vCPUs (AMD EPYC).", "r²SCAN+rVV10 relaxation in VASP, 6 runs (97 to 100 atoms): 539 to 2,228 s each on 16 vCPUs (AMD EPYC).", "r²SCAN response to a field in VASP, 4 runs (100 atoms): 1,664 to 3,514 s each on 16 vCPUs (AMD EPYC, Intel Xeon).", "r²SCAN+rVV10 force constants in VASP, 4 runs (100 atoms): 851 to 1,089 s each on 16 vCPUs (AMD EPYC).", "r²SCAN+rVV10 elastic constants in VASP, with no result: 1,502 s on 16 vCPUs (AMD EPYC).", "HSE06 levels in VASP, 4 runs (100 atoms): 277 to 486 s each on 16 vCPUs (AMD EPYC, Intel Xeon).", "r²SCAN optical spectrum in VASP, 4 runs (100 atoms): 854 to 1,367 s each on 16 vCPUs (AMD EPYC).", "r²SCAN+rVV10 elastic constants in VASP, 5 runs (97 to 100 atoms): 1,263 to 2,265 s each on 16 vCPUs (AMD EPYC)."]}